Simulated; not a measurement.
{"formula": "ZrPt6Cu5", "space_group": "Cmmm", "property": "relaxed structure and formation energy", "method": {"name": "r²SCAN", "program": "our DFT code", "known_error": "On alloys and other crystals with few anions or none in our tests, it missed measured formation enthalpies by 0.05 eV per atom and volumes by 1.5% on average. Its competing phases and elements may have used any of our builds. Put on one zero, their energies agreed within 0.13 meV per atom in nine of ten, but about one magnetic run in fifty ended in another state."}, "notes": ["A learned potential took the relaxation's first steps, and DFT finished it. No distortion of lower symmetry was looked for, except any that an order of spins or orbitals brings, so the crystal may be unstable against one.", "The values with spin–orbit coupling rest on a further run, with no atom moved. All the others leave it out. In our tests on six compounds, our DFT code and VASP differed by 0.01 eV per atom on average in the coupling's effect on the formation energy.", "The hull is built from a list of measured and predicted phases of these elements, in the same method. Most of those were relaxed by a learned potential and then loosely by DFT, which in a few left the potential's cell as it was.", "In our tests the cohesive energies of 22 transition metals missed by 0.4 eV per atom on average, and a compound carries its elements' errors in proportion.", "The states at the Fermi level are averaged over about 0.1 eV.", "A label such as Pt1 counts that element's sites, in the structure's order.", "The formation energy is relative to ω-Zr (lower in r²SCAN than its usual form), fcc Pt and fcc Cu.", "Our list of phases has no other structure of this formula, so none was compared."], "values": {"formation_energy_eV_per_atom": -0.45, "energy_above_hull_meV_per_atom": 37, "cohesive_energy_eV_per_atom": 5.39, "band_gap_eV": 0.0, "states_at_fermi_level_per_eV_per_atom": 0.36, "unenhanced_sommerfeld_coefficient_mJ_per_K2_per_mol_of_atoms": 0.84, "density_g_per_cm3": 15.38, "volume_Å3_per_atom": 14.21, "magnetic_order": "none", "formation_energy_with_spin_orbit_eV_per_atom": -0.427, "band_gap_with_spin_orbit_eV": 0.0, "states_at_fermi_level_with_spin_orbit_per_eV_per_atom": 0.38, "dimensions_of_bonding": 3, "is_polar": false, "nearest_neighbours_Å": {"Pt–Cu": 2.63, "Zr–Pt": 2.72}, "neighbours": {"Zr": "8 Pt (4 at 2.72 and 4 at 2.75 Å) and 4 Cu at 2.85 Å [cuboctahedron]", "Pt1": "6 Cu (2 at 2.63, 2 at 2.67 and 2 at 2.79 Å), 2 Zr at 2.72 Å and 4 Pt at 2.80 Å [cuboctahedron]", "Pt2": "7 Cu at 2.64 to 2.74 Å, 4 Pt (2 at 2.74 and 2 at 2.80 Å) and 1 Zr at 2.75 Å [cuboctahedron]", "Cu1": "8 Pt at 2.67 Å and 4 Cu at 2.74 Å [cuboctahedron]", "Cu2": "8 Pt (2 at 2.64, 4 at 2.74 and 2 at 2.79 Å), 2 Cu at 2.65 Å and 2 Zr at 2.85 Å [cuboctahedron]", "Cu3": "8 Pt (2 at 2.63, 4 at 2.65 and 2 at 2.67 Å) and 4 Cu (2 at 2.74 and 2 at 2.86 Å) [cuboctahedron]"}, "shortest_distances_of_other_pairs_Å": {"Zr–Zr": 3.94}, "lowest_mixture_of_other_formulas": [{"formula": "PtCu3", "space_group": "Pm-3m", "share_of_atoms": 0.333, "formation_energy_eV_per_atom": -0.158, "structure_is_from": "the Materials Project"}, {"formula": "PtCu", "space_group": "R-3m", "share_of_atoms": 0.333, "formation_energy_eV_per_atom": -0.184, "structure_is_from": "the Materials Project"}, {"formula": "ZrPt3", "space_group": "P6_3/mmc", "share_of_atoms": 0.333, "formation_energy_eV_per_atom": -1.119, "structure_is_from": "the Materials Project"}], "energy_above_that_mixture_meV_per_atom": 37}, "structure": {"cell": {"a": 3.939, "b": 11.786, "c": 7.348}, "sites": [["Zr", "2a", 0, 0, 0], ["Pt", "4l", 0, 0.5, 0.255], ["Pt", "8n", 0, 0.1689, 0.2583], ["Cu", "2d", 0, 0, 0.5], ["Cu", "4i", 0, 0.325, 0], ["Cu", "4j", 0, 0.3378, 0.5]], "relaxed_in": "r²SCAN", "before_relaxation": {"source": "a calculated one from the Alexandria database", "space_group": "Cmmm", "cell": {"a": 3.976, "b": 11.874, "c": 7.447}, "sites": [["Zr", "2a", 0, 0, 0], ["Pt", "4l", 0, 0.5, 0.2543], ["Pt", "8n", 0, 0.1688, 0.2584], ["Cu", "2d", 0, 0, 0.5], ["Cu", "4i", 0, 0.3255, 0], ["Cu", "4j", 0, 0.3376, 0.5]]}}, "notes_on_the_results": {"notes": ["No lower state came from starting with parallel spins."]}, "run_times": {"relaxation_and_ground_state": ["The learned potential PET-MAD, first guess at the structure, which DFT may not use (12 atoms): 17 s on 4 vCPUs (Intel Xeon).", "Our DFT code, r²SCAN single point, 4 runs (12 atoms): from 13 s (225 k-points, light settings) to 23 s (225 k-points, spin-polarised, light settings) on 4 vCPUs (AMD EPYC), summing to 68 s.", "Our DFT code, r²SCAN single point (12 atoms, 540 k-points): 12 s on 16 vCPUs (AMD EPYC).", "Our DFT code, r²SCAN relaxation, 2 runs (12 atoms): 13 s (240 k-points, 6 steps) and 19 s (540 k-points, 4 steps) on 16 vCPUs.", "Our DFT code, r²SCAN single point with band energies (12 atoms, 300 k-points, bands at 204 k-points): 19 s on 16 vCPUs (AMD EPYC).", "Our DFT code, r²SCAN single point with density of states (12 atoms, 108 k-points, 864-point k-mesh for the density of states): 12 s on 16 vCPUs (Intel Xeon).", "Our DFT code, r²SCAN+SOC single point with density of states (12 atoms, 108 k-points, 864-point k-mesh for the density of states): 75 s on 16 vCPUs (Intel Xeon).", "Together these used 46 vCPU-minutes."]}}